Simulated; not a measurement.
{"fragment": "NH3", "formula": "H3N", "face": "NiAl(110)", "about": "Part of a network of reactions for the thermal atomic layer deposition of NiAl on itself. The slab was cut from the crystal at rev-vdW-DF2's lattice (a = 2.881 Å), and is 6.2 Å thick, with its lowest 50% of atoms held and Al and Ni outermost. In rev-vdW-DF2 it had the lowest surface energy of 8 endings of 5 low-index faces that aren't polar, each in its smallest cell, at chemical potentials midway between those of the film's equilibria with its two neighbouring solids. In rev-vdW-DF2's tests of this slab with Cl, CO and an adatom, a finer k-mesh than the energies' moved an energy of adsorption by up to 0.02 eV (1.2%), a wider cell (where the site was the same) by 0.01 eV (1.1%), and more held layers by 0.04 eV (2.9%), where the percentages are of those energies' mean size.", "method": "Plane-wave PAW DFT. rev-vdW-DF2 made the structures and vibrations, from starts that learned potentials proposed, and r²SCAN+rVV10, optB88-vdW and RPBE are single points on those structures. optB88-vdW is close kin to rev-vdW-DF2, so their agreement shows little, and RPBE has no dispersion, so it binds large fragments too weakly. A star marks what is adsorbed. Each fragment is alone in its cell on a clean face, where a film that grows is crowded and rough. Energies are electronic, with no zero-point energy unless they say so. The slab is Al32Ni32, with its lowest 32 atoms held, in a cell of 0.94 nm² by 22.5 Å, with a dipole correction. Its k-mesh is 2×2 shifted for structures and 3×3 for energies, which are extrapolated from a Gaussian smearing of 0.2 eV. Each energy had a search for lower electronic states. rev-vdW-DF2's also tested for a magnet, and the other methods have spin only where it found one. Free molecules and solids were relaxed in rev-vdW-DF2 too, in cells and meshes of their own, and each method has one cutoff for them and the slab. Atoms count as bonded within 1.22 times the sum of their covalent radii plus 0.1 Å, and hollows of different stacking aren't told apart. Wavenumbers are with the slab held still, so by the reduced mass the stretch of a bond to one of its atoms is too low, by up to about half where that atom is much the lighter.", "search": "The learned potential PET-MAD relaxed 32 starts, which were made by docking it at random sites. It then tried 16 changes to the lowest. Another learned potential relaxed 96 more starts. DFT relaxed 2 of the proposed structures.", "known_errors": ["Against 9 binding energies of H, O and small molecules on Ru, Rh and Ir, derived from measurements, the mean absolute error was 0.33 eV (29% of the mean size) in rev-vdW-DF2, 0.49 (43%) in r²SCAN+rVV10, 0.33 (29%) in optB88-vdW and 0.29 (25%) in RPBE. In rev-vdW-DF2, all of them were too strong. RPBE's error is mostly that of NH₃ and two alkanes, which it binds too weakly or not at all. In rev-vdW-DF2, 7 differences between them of over 0.2 eV (0.61 on average) were 25% off, and 100% had the right sign. So rev-vdW-DF2 missed our pass mark (0.2 eV and 25%, with differences under 50% off and 85% right in sign). Trends between faces are barely tested. No measured case had a halogen, a precursor or a large ligand, or was on Mo or a compound.", "A random 75 early fragments were searched again, about three times as hard and from another seed. In rev-vdW-DF2 that found a state over 0.1 eV lower (3% of a mean formation energy) in 6 of them, by at most 0.8 eV. The larger ones among them had had about 50 to 65 starts on PET-MAD, where later ones have 112."], "adsorption_energy_eV": {"reaction": "NH3(g) → NH3*", "rev-vdW-DF2": -0.88, "r²SCAN+rVV10": -0.98, "optB88-vdW": -0.88, "RPBE": -0.48, "range": "0.50 eV, 62% of their mean size (0.10 eV without RPBE)", "signs": "agree"}, "desorption": {"about": "Whole, by detailed balance with an ideal gas, assuming that every collision sticks with no barrier, on 15 sites a nm². It may react sooner. The adsorbate's atoms vibrate harmonically on a rigid slab, with imaginary modes and those under 50 cm⁻¹ raised to that, which understates the entropy of what is loosely bound.", "°C": [200, 300, 400], "rev-vdW-DF2_zero_point_change_on_adsorbing_eV": 0.1, "free_energy_of_adsorption_at_10_Pa_eV": {"rev-vdW-DF2": [0.23, 0.44, 0.65], "r²SCAN+rVV10": [0.12, 0.33, 0.54], "optB88-vdW": [0.22, 0.43, 0.64], "RPBE": [0.62, 0.83, 1.04]}, "log10_rate_constant_per_s": {"rev-vdW-DF2": [6.7, 8.1, 9.1], "r²SCAN+rVV10": [5.6, 7.2, 8.3], "optB88-vdW": [6.6, 8.0, 9.0], "RPBE": [10.9, 11.6, 12.0], "range": [5.3, 4.4, 3.7], "range_without_RPBE": [1.1, 0.9, 0.8]}}, "in_rev-vdW-DF2": {"bonded": "N to 1 Al", "bonds_to_the_slab_Å": {"N1–Al(s)": [2.09]}, "own_bonds_Å": {"N1–H2": 1.03, "N1–H3": 1.03, "N1–H4": 1.03}, "bader_charge_e": -0.05, "bader_charges_e": {"N1": -1.2, "H2": 0.38, "H3": 0.38, "H4": 0.39}, "work_function_eV": {"clean": 4.89, "with_it": 3.89}, "largest_move_of_a_slab_atom_Å": 0.17, "wavenumbers_cm-1": "36 89 117 297 571 578 1180 1570 1578 3284 3409 3415", "poses_and_their_eV_above_it_on_the_structures_mesh": [["N to 1 Al", 0.0], ["N to 1 Ni", 0.38]], "structure_Å": "N1 0.00 0.00 2.26; H2 0.11 0.96 2.61; H3 -0.90 -0.36 2.60; H4 0.76 -0.58 2.63; Al(s) 0.03 -0.01 0.16"}, "run_times": ["a search for a fragment's poses with the learned potential PET-MAD (68 atoms): 66 s on 16 vCPUs (AMD EPYC).", "relaxations with a learned potential, and not DFT (68 atoms): 7 s on one shared H100.", "rev-vdW-DF2 relaxation of a slab, 3 runs (64 to 68 atoms): 23 to 103 s each on 16 vCPUs (AMD EPYC).", "rev-vdW-DF2 single point on a slab, with a search for lower electronic states, 3 runs (64 to 68 atoms): 11 to 181 s each on 16 vCPUs (AMD EPYC).", "r²SCAN+rVV10 single point on a slab, with a search for lower electronic states, 2 runs (64 to 68 atoms): 71 to 110 s each on 16 vCPUs (AMD EPYC).", "optB88-vdW single point on a slab, with a search for lower electronic states, 2 runs (64 to 68 atoms): 18 to 35 s each on 16 vCPUs (AMD EPYC).", "RPBE single point on a slab, with a search for lower electronic states, 2 runs (64 to 68 atoms): 17 to 27 s each on 16 vCPUs (AMD EPYC).", "rev-vdW-DF2 force constants of an adsorbate by finite differences in the DFT code (68 atoms): 287 s on 16 vCPUs (AMD EPYC)."]}